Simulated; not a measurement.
{"formula": "CuHg2AlS4", "space_group": "I-4", "property": "surface energy and band edges", "of": {"face": "(1 1 0)", "terminations": ["S, with HgAl at 0.17 Å beneath it as cut", "S, with CuHg at 0.19 Å beneath it as cut"]}, "method": {"name": "r²SCAN on a slab", "program": "dft"}, "notes": ["The cut breaks 4.6 Hg–S (2.57 to 2.58 Å), 2.3 Al–S (2.27 Å) and 2.3 Cu–S (2.30 Å) bonds per nm², for the two new faces together.", "The slab's two sides differ, so its energy and stress are their means, and any pair of numbers is in the order of the terminations.", "The slab is bare and stoichiometric. A learned potential (PET-OMat) chose its cut.", "The values leave out spin–orbit coupling.", "The remaining notes are on the crystal's structure and ground state.", "r²SCAN puts Cu's and Ag's filled d levels too high, so such a compound's gap is typically 0.6 to 1.1 eV too narrow, and can close."], "caution": "Some of these results are doubtful; see the notes after them.", "structure": {"cell": {"a": 5.648, "c": 10.938}, "sites": [["Cu", "2a", 0, 0, 0], ["Hg", "2b", 0, 0, 0.5], ["Hg", "2c", 0, 0.5, 0.25], ["Al", "2d", 0, 0.5, 0.75], ["S", "8g", 0.2057, 0.2531, 0.8745]], "relaxed_in": "r²SCAN", "starting_structure": "a calculated one from the Alexandria database", "slab": {"atoms": 40, "thickness_A": 20.0, "surface_cell": {"a": 6.77, "b": 6.77, "gamma": 107.7}}}, "values": {"mean_surface_energy_J_per_m2": null, "ionisation_energy_eV": null, "electron_affinity_eV": null}, "ground_state": {"method": "r²SCAN", "program": "dft", "energy_above_hull_meV_per_atom": 16, "magnetic_order": "none"}, "notes_on_the_results": {"notes": ["As cut, the slab seems to have an electric field inside, from a polar cut or from charge that passes between its sides, and it wasn't relaxed. Another termination of this face needn't have one. Such a field tilts a slab's levels, and makes its energy depend on its thickness. So its figures are unreliable, and none is given as a value."], "on_the_method": {"known_error": "None applies, since it gives no value."}}, "run_times": {"this_property": ["The learned potential PET-OMat, first guess at the structure, which DFT may not use (8 atoms): 17 s on 4 vCPUs (Intel Xeon).", "The learned potential PET-OMat, screening and relaxations of candidate slabs, 4 runs (at most 128 atoms): from 51 s (1 face) to 7.6 min (14 faces) on 16 vCPUs, summing to 11 min.", "r²SCAN single point, 18 runs: from 16 s (16 atoms, 99 k-points) to 6.4 min (96 atoms, 30 k-points, cell with vacuum) on 16 vCPUs, summing to 36 min.", "r²SCAN single point, 7 runs: from 22 s (8 atoms, 225 k-points) to 3.4 min (16 atoms, 650 k-points) on 4 vCPUs, summing to 9.5 min.", "r²SCAN relaxation in a fixed cell, 4 runs (cell with vacuum): from 67 s (48 atoms, 8 k-points, 6 steps) to 2.5 min (48 atoms, 9 k-points, 7 steps) on 16 vCPUs, summing to 7.5 min.", "r²SCAN single point with band energies (80 atoms, 12 k-points, bands at 14 k-points, cell with vacuum): 3.4 min on 16 vCPUs (AMD EPYC).", "r²SCAN single point with band energies (8 atoms, 5×5×5 k-mesh, bands at 1 k-point): 11 s on 4 vCPUs (AMD EPYC).", "HSE06 single point with band energies (8 atoms, 5×5×5 k-mesh, bands at 1 k-point): 32 s on 16 vCPUs (AMD EPYC).", "HSE06 single point (48 atoms, 6 k-points, cell with vacuum): 37 min on 16 vCPUs (AMD EPYC).", "Together these used 26 vCPU-hours.", "These runs were for 6 cuts of its faces together."]}}